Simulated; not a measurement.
{"formula": "C8H9N3O", "space_group": "P-1", "property": "orbital make-up of the electronic states", "method": {"name": "r²SCAN+rVV10, with Löwdin's projections of the states", "program": "our DFT code", "known_error": "In our tests on 61 crystals, our DFT code and VASP agreed within 0.05 eV on a centre and 1 point on a share nine times in ten, but another choice of orbitals often changes a share by 10 to 60% of itself, and typically moves a centre by 0.1 eV, or by 0.3 for an early metal's d and 0.7 for a metal's p."}, "notes": ["Our DFT code projects the states on free atoms' orbitals, made orthogonal by Löwdin's method, and our own script averages over energy, so counts and shares are approximate.", "A shell's centre is the mean energy of the middle 80% of its filled states, over all its element's atoms, and its marks are the means around their 10% and 90% points. Its count includes its share of the bonds, so a formally empty shell has one too.", "What a shell has below the lowest energy that is counted, as in the 2s bands of N, O and F, is left out, so its count can be short.", "Energies are from the valence-band top, and states are counted down to −12 eV. A shell may have gaps between its marks, so its centre is a mean and needn't be a level. Weight in a distant band can pull a mark far out, and the centre too.", "The shares of the highest filled and the lowest empty state are means over any states that are degenerate with them. Those within 0.3 eV can differ, since a flatter band nearby can outweigh that state.", "The rest of the states lies in shells that aren't named, such as most elements' outer s, or in no orbital, as between the atoms.", "The remaining notes are on the crystal's structure and ground state.", "In a crystal of molecules, the gap in r²SCAN+rVV10 was typically 35 to 45% narrower than by G₀W₀ in our tests."], "structure": {"cell": {"a": 6.552, "b": 7.086, "c": 8.64, "alpha": 76.69, "beta": 75.59, "gamma": 81.94}, "sites": [["C", "2i", 0.2009, 0.0562, 0.3087], ["C", "2i", 0.1999, 0.6487, 0.3577], ["C", "2i", 0.2208, 0.9721, 0.1797], ["C", "2i", 0.2431, 0.0851, 0.0169], ["C", "2i", 0.2457, 0.6798, 0.0653], ["C", "2i", 0.2699, 0.9965, 0.8895], ["C", "2i", 0.2957, 0.1128, 0.7295], ["C", "2i", 0.3021, 0.6977, 0.7747], ["H", "2i", 0.1951, 0.4992, 0.3499], ["H", "2i", 0.1879, 0.9752, 0.4322], ["H", "2i", 0.0531, 0.6977, 0.4356], ["H", "2i", 0.155, 0.6392, 0.7781], ["H", "2i", 0.2036, 0.2123, 0.2854], ["H", "2i", 0.2408, 0.2417, 0.9982], ["H", "2i", 0.4269, 0.5797, 0.7833], ["H", "2i", 0.3333, 0.659, 0.4089], ["H", "2i", 0.3494, 0.8014, 0.6609], ["O", "2i", 0.2409, 0.5035, 0.0835], ["N", "2i", 0.2238, 0.77, 0.1946], ["N", "2i", 0.2749, 0.7959, 0.9105], ["N", "2i", 0.3162, 0.2165, 0.6028]], "relaxed_in": "r²SCAN+rVV10", "starting_structure": "a measured one from the Crystallography Open Database"}, "values": {"filled_shells": {"C 2p": {"electrons_per_atom": 2.6, "centre_eV": -5.65, "lower_mark_eV": -9.3, "upper_mark_eV": -2.2}, "H 1s": {"electrons_per_atom": 0.6, "centre_eV": -5.8, "lower_mark_eV": -8.8, "upper_mark_eV": -3.8}, "O 2p": {"electrons_per_atom": 4.7, "centre_eV": -3.74, "lower_mark_eV": -7.2, "upper_mark_eV": -1.6}, "N 2p": {"electrons_per_atom": 3.2, "centre_eV": -5.18, "lower_mark_eV": -9.8, "upper_mark_eV": -1.4}}, "shares_within_0.3_eV_of_the_valence_band_top_percent": {"C 2p": 63, "N 2p": 32, "H 1s": 4, "the rest": 1}, "shares_within_0.3_eV_of_the_conduction_band_bottom_percent": {"C 2p": 66, "N 2p": 28, "O 2p": 2, "H 1s": 1, "the rest": 4}, "shares_of_the_highest_filled_state_percent": {"C 2p": 57, "N 2p": 39, "H 1s": 3, "the rest": 1}, "shares_of_the_lowest_empty_state_percent": {"C 2p": 65, "N 2p": 28, "H 1s": 2, "O 2p": 1, "the rest": 4}}, "ground_state": {"method": "r²SCAN+rVV10", "program": "our DFT code", "energy_above_hull_meV_per_atom": 243, "magnetic_order": "none"}, "notes_on_the_results": {"notes": ["The remaining notes are on the crystal's structure and ground state.", "Its volume ends 6% smaller than in the measured structure from which it began. The calculation leaves out thermal and zero-point expansion."]}, "run_times": {"this_property": ["Our DFT code, r²SCAN+rVV10 single point with density of states (42 atoms, 48 k-points, 504-point k-mesh for the density of states): 51 s on 16 vCPUs (AMD EPYC)."]}}